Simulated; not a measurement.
{"formula": "PtSi3P2", "space_group": "P1", "property": "Seebeck coefficient against doping and temperature", "of": {"carriers": "holes"}, "method": {"name": "Boltzmann equation at a constant relaxation time, on HSE06's bands with spin–orbit coupling, as our own script fitted them to its levels and r²SCAN's", "program": "The DFT code and BoltzTraP2 26.3.1", "known_error": "In our tests on 16 doped crystals with gaps under 1 eV in r²SCAN, it missed 66 measured coefficients by 20 μV/K in the median, and nine in ten by under 70. Our checks add no k-points between the lines that a note describes, so a value can occasionally be off by several times what they show, above all where many bands cross near an edge, as in a supercell."}, "notes": ["Each mass is that of one parabolic band with as many holes and the same conductivity or Seebeck coefficient. Those are of the holes alone, and count the undoped crystal's own among them.", "The values without an axis are for grains of all orientations side by side. In so low a symmetry the axes are the conductivity's principal ones, which are found anew at each doping and temperature.", "While one sign of carrier conducts, the coefficient depends on how the relaxation time changes with energy, and not on its length. The second set of values has scattering in proportion to the density of states, which in doped crystals missed measurements by more, nearly always falling short, and sometimes had the wrong sign.", "Doping only moves the Fermi level in the static crystal's bands, which is crude at 10²¹ per cm³. Phonon drag and polarons are left out, and whether the crystal can be so doped or so heated isn't calculated."], "caution": "Some of these results are doubtful; see the notes after them.", "values": {"net_doping_per_cm3": [1e+18, 1e+19, 1e+20, 1e+21], "seebeck_coefficient_microvolt_per_K": {"300 K": [435, 250, 119, 43], "600 K": [578, 383, 208, 85], "900 K": [627, 459, 272, 119]}, "seebeck_coefficient_with_scattering_by_density_of_states_microvolt_per_K": {"300 K": [339, 156, 39, 2], "600 K": [460, 266, 102, 19], "900 K": [462, 342, 161, 42]}, "seebeck_coefficient_by_axis_microvolt_per_K": {"best conducting": {"300 K": [434, 249, 115, 43], "600 K": [571, 376, 202, 82], "900 K": [636, 452, 264, 114]}, "second": {"300 K": [435, 251, 134, 43], "600 K": [598, 404, 229, 89], "900 K": [610, 480, 290, 125]}, "third": {"300 K": [440, 255, 116, 44], "600 K": [573, 378, 202, 88], "900 K": [621, 455, 268, 124]}}, "conductivity_over_relaxation_time_1e18_per_ohm_m_s": {"300 K": [0.074, 0.72, 6.4, 43], "600 K": [0.061, 0.6, 5.6, 40], "900 K": [0.052, 0.5, 4.8, 37]}, "conductivity_over_relaxation_time_by_axis_1e18_per_ohm_m_s": {"best conducting": {"300 K": [0.14, 1.4, 12, 73], "600 K": [0.11, 1.1, 10, 68], "900 K": [0.09, 0.88, 8.3, 62]}, "second": {"300 K": [0.047, 0.46, 4.3, 36], "600 K": [0.042, 0.42, 4.1, 34], "900 K": [0.04, 0.38, 3.8, 32]}, "third": {"300 K": [0.036, 0.36, 3.1, 19], "600 K": [0.031, 0.3, 2.7, 18], "900 K": [0.025, 0.25, 2.3, 17]}}, "undoped_seebeck_coefficient_microvolt_per_K": {"600 K": -208, "900 K": -177}, "undoped_seebeck_coefficient_with_scattering_by_density_of_states_microvolt_per_K": {"600 K": -584, "900 K": -442}, "undoped_seebeck_coefficient_by_axis_microvolt_per_K": {"best conducting": {"600 K": -570, "900 K": -419}, "second": {"600 K": 109, "900 K": 129}, "third": {"600 K": 238, "900 K": -123}}, "undoped_conductivity_over_relaxation_time_1e18_per_ohm_m_s": {"600 K": 0.00027, "900 K": 0.014}, "undoped_conductivity_over_relaxation_time_by_axis_1e18_per_ohm_m_s": {"best conducting": {"600 K": 0.0004, "900 K": 0.021}, "second": {"600 K": 0.00033, "900 K": 0.016}, "third": {"600 K": 9.1e-05, "900 K": 0.0062}}, "undoped_carriers_of_each_sign_per_cm3": {"600 K": 1700000000000000.0, "900 K": 1e+17}, "fermi_level_below_the_valence_band_top_eV": {"300 K": [-0.06, 0.01, 0.11, 0.3], "600 K": [-0.19, -0.07, 0.07, 0.28], "900 K": [-0.36, -0.19, 0.0, 0.25]}, "conductivity_mass_in_electron_masses": {"300 K": [0.38, 0.39, 0.44, 0.66], "600 K": [0.46, 0.47, 0.5, 0.7], "900 K": [0.56, 0.56, 0.59, 0.77]}, "seebeck_mass_in_electron_masses": {"300 K": [0.64, 0.68, 0.96, 1.4], "600 K": [0.96, 0.98, 1.1, 1.5], "900 K": [1.2, 1.2, 1.3, 1.5]}, "highest_power_factor_over_relaxation_time_1e10_W_per_m_K2_s": {"300 K": 10, "600 K": 31, "900 K": 53}, "doping_at_that_power_factor_per_cm3": {"300 K": 3e+20, "600 K": 4e+20, "900 K": 7e+20}, "seebeck_coefficient_at_that_power_factor_microvolt_per_K": {"300 K": 84, "600 K": 122, "900 K": 143}, "with_a_coefficient_of_at_least_100_microvolt_per_K": {"highest_power_factor_over_relaxation_time_1e10_W_per_m_K2_s": {"300 K": 10}, "doping_at_that_power_factor_per_cm3": {"300 K": 2e+20}, "seebeck_coefficient_at_that_power_factor_microvolt_per_K": {"300 K": 100}}, "gap_of_these_bands_eV": 1.0}, "structure": {"cell": {"a": 4.868, "b": 5.502, "c": 8.104, "alpha": 91.51, "beta": 93.48, "gamma": 108.03}, "sites": [["Pt", "1a", 0, 0, 0], ["Pt", "1a", 0.1471, 0.283, 0.442], ["Si", "1a", 0.2045, 0.7375, 0.8379], ["Si", "1a", 0.3245, 0.0389, 0.2457], ["Si", "1a", 0.5012, 0.3092, 0.6743], ["Si", "1a", 0.7083, 0.6155, 0.1107], ["Si", "1a", 0.8134, 0.2471, 0.1961], ["Si", "1a", 0.8156, 0.8932, 0.5152], ["P", "1a", 0.339, 0.403, 0.9203], ["P", "1a", 0.4431, 0.682, 0.3273], ["P", "1a", 0.6423, 0.9778, 0.7593], ["P", "1a", 0.9427, 0.5554, 0.6046]], "relaxed_in": "r²SCAN", "starting_structure": "a calculated one from the Materials Project"}, "ground_state": {"method": "r²SCAN", "program": "dft", "energy_above_hull_meV_per_atom": 0, "magnetic_order": "none"}, "notes_on_the_results": {"notes": ["The bands are r²SCAN's, corrected by a fit to HSE06's own levels at 55 k-points. Near the edges the fit misses a point that is left out of it by about 4 meV, on average.", "The bands have a gap of 1.00 eV, against a gap of 0.69 eV in r²SCAN with spin–orbit coupling.", "Within 0.3 eV of their top, the valence bands have maxima at a point near k = (0.38, −0.64, 0.23) (2 valleys, with one spin), at a point near k = (0.38, −0.63, 0.21) (2 valleys, with one spin, 0.04 eV lower), at a point near k = (0.38, 0.15, 0.42) (2 valleys, with one spin, 0.11 eV lower) and at a point near k = (0.38, 0.13, 0.42) (2 valleys, with one spin, 0.14 eV lower). Here k is in the reciprocal axes of the conventional cell. Valleys with a barrier of under 15 meV between them count as one. Where the coupling parts the spins, a valley that is named for a point may lie beside it. Where two bands cross, the interpolation can make the crossing look like a valley.", "The sums count the calculated bands' states within 1.2 eV of the band edges, with BoltzTraP2's limit on the Fermi function's argument (fd._FD_XMAX) set to 60. For the second set, our script finds the mean squared velocity at each energy in bins of 0.005 meV, on up to eight randomly shifted k-meshes.", "BoltzTraP2 interpolated the bands from 2,580 k-points that symmetry leaves distinct, and misses further points near the edges by about 1 meV. The crystal's lattice planes lie up to 8.1 Å apart, so each k-point near a band edge was put on a line of 16 across the zone, at right angles to those planes. As a check, the sums were repeated with lines of half as many, and with a Fourier series that is smoother from one line to the next, each time with other random shifts. That changes the given tables of Seebeck coefficients and conductivities by 3% or less, with a coefficient's size taken as at least 86 μV/K and at most 500.", "The undoped crystal's own electrons and holes change the coefficient by 10 μV/K or more up to 10¹⁸ per cm³ at 900 K, and the second set's often at heavier doping and lower temperature too. Those values hang on the gap, and on giving electrons and holes the same relaxation time.", "The undoped values hang on the gap, and the coefficient above all on the assumption that electrons and holes have the same relaxation time. At 600 K they hold only for a perfect crystal, since a real one's defects can outnumber so few carriers. At 300 K so few carriers cross the gap that they aren't given.", "The highest power factor is sought among the dopings of 10¹⁷ to 10²¹ per cm³ that give the coefficient the carriers' own sign, and leave the Fermi level within 0.5 eV of the gap. At 300 K its coefficient is under 100 μV/K in size, so the carriers' own conduction of heat would leave a poor thermoelectric.", "The remaining notes are on the crystal's structure and ground state.", "At its size, the gap in r²SCAN is typically 20 to 40% too narrow, by our tests, and can be under half the real one."]}, "run_times": {"this_property": ["r²SCAN+SOC single point with band energies, 20 runs (12 atoms, 100 k-points): from 19 s (bands at 9 k-points) to 2.8 min (bands at 163 k-points) on 16 vCPUs, summing to 26 min.", "Gaussian-process model of a hybrid's correction to the bands, 3 runs: 2 to 3 s each on 4 vCPUs (AMD EPYC), summing to 7 s.", "HSE06+SOC single point with band energies, 2 runs (12 atoms, 24 k-points, light settings): 3.4 min (bands at 23 k-points) and 5.4 min (bands at 18 k-points) on 16 vCPUs (AMD EPYC).", "BoltzTraP2, band interpolation and Boltzmann transport, 3 runs (12 atoms, 12 bands): from 47 s (2,064 irreducible k-points) to 59 s (2,580 irreducible k-points) on 4 vCPUs, summing to 2.5 min.", "BoltzTraP2, band interpolation and search for valleys (12 atoms, 12 bands, 638 irreducible k-points): 9 s on 4 vCPUs (Intel Xeon).", "Together these used 9.3 vCPU-hours."]}}